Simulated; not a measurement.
{"series": "Quadrupole couplings: added H atoms in amorphous Ga₂O₃", "what_changes": "the site", "about": "These values are gathered from the members' own records, and the series may have further members that aren't given here. A pair of members is compared in the methods that have both. The methods disagree on it if two put it in opposite orders, each by more than any stated margin, and it's otherwise too close to tell if one is within that margin. Signs are counted likewise. A percentage is null where the mean size is within the margin. Agreement between methods doesn't show that they're right.", "quantities": [{"quantity": "the size of ⁷¹Ga's C_Q at the most changed metal within 4 Å at charge +1, in MHz", "methods_and_checks": ["Plane-wave PAW DFT in VASP 6.6.1, with the potentials In_d, Ga_d_GW, Zn, O and H, at 450 eV, in a periodic amorphous cell of about 72 metal atoms, made self-consistent at the one k-point (¼, ¼, ¼). Each run begins with a rough one in PBEsol, which in a charged cell gives a BRMIX warning, as it starts from neutral atoms. Every run is a single point at a structure that r²SCAN relaxed in our DFT code, in a cell that a learned potential had quenched. A defect's structure is a minimum from a search about one site. It needn't be the lowest there, nor its charge the stable one. The cell has one defect for about 100 O, and a uniform background cancels any charge. Its O are matched to the perfect film's by the least movement, which also names any vacant site, and a distance from the defect is from the nearest of that site and its H. r²SCAN and LAK are meta-GGAs, and HSE06 is a screened hybrid. A quadrupole coupling, as NMR sees it, is C_Q = eQV_zz/h, where V_zz is the largest principal value in size of the electric field gradient at the nucleus, with the atoms at rest and no spin. η is that tensor's asymmetry, from 0 to 1, and near 1 the sign of C_Q means little. Q is 2.85783 for ²H, −25.58 for ¹⁷O, 772 for ¹¹⁵In, 107 for ⁷¹Ga and 122 for ⁶⁷Zn, in mb (Pyykkö, Mol. Phys. 116, 1328, 2018), the last good to 8%. The cores are frozen, so their polarisation is left out. The atoms described are any H, any hydroxyl's O, the nearest metal to any H on metal and, where electrons are trapped, the nearby metal or pair of metals whose spheres gain most s electrons in r²SCAN. Beside an H, those must also match the metals that hold the electrons in our DFT code. If that leaves no O or no metal, the most changed one is added, which is that within 4 Å whose 1s level the defect moves most, up or down. In, Ga and Zn count as bonded to O within 2.65, 2.35 and 2.5 Å, and to H within 2.45, 2.2 and 2.25, and H to O within 1.3. Against PySCF's r²SCAN with all electrons in 11 small molecules, the gradients at In, Ga and Zn were on average 10 to 12% too small with the usual potentials, and 2 to 4% with semicore ones, which free the next s and p shells. With either they were about 4% too small at O, and 3% too large at H. In four cells of amorphous InGaZnO₄, semicore potentials raised In's by 10%, Ga's by 9% and Zn's by 4%. No value here is corrected for that. In five defects' cells with the usual potentials, a cutoff of 600 eV or four k-points moved an element's in r²SCAN by under 1% on average. No larger cell was tried, and no second code has repeated a film. Against seven measured couplings of Zn, Ga and O in crystalline oxides and hydroxides, r²SCAN's median miss was 20%, which misses our bar of 15%, LAK's 20% and HSE06's 18%. r²SCAN's were 20 to 26% too small at three Ga, 43% at the one Zn, and up to 17% too large at three O. With semicore potentials, which we tried afterwards, its median miss was 18%. We found none at In or H, or in a film."], "members": [{"member": "cell 1, site 107, Ga 37 (6 O)", "note": "Its form leaves a lasting rearrangement of the film.", "r²SCAN": 11.0, "LAK": 11.1, "HSE06": 11.4}, {"member": "cell 1, site 108, Ga 67 (5 O)", "r²SCAN": 7.9, "LAK": 7.9, "HSE06": 8.1}, {"r²SCAN": 22.9, "LAK": 23.2, "HSE06": 23.7}, {"member": "cell 1, site 80, Ga 53 (5 O)", "r²SCAN": 13.5, "LAK": 13.5, "HSE06": 13.8}, {"member": "cell 2, site 103, Ga 12 (4 O)", "r²SCAN": 23.3, "LAK": 23.6, "HSE06": 24.2}, {"member": "cell 2, site 114, Ga 15 (5 O)", "r²SCAN": 9.4, "LAK": 9.5, "HSE06": 9.6}, {"note": "Its form leaves a lasting rearrangement of the film.", "r²SCAN": 23.5, "LAK": 23.6, "HSE06": 24.5}, {"member": "cell 2, site 154, Ga 46 (5 O)", "r²SCAN": 16.7, "LAK": 16.8, "HSE06": 17.2}, {"LAK": 20.9}, {"member": "cell 3, site 144, Ga 2 (4 O)", "r²SCAN": 13.2, "LAK": 13.4, "HSE06": 13.8}, {"note": "Its form leaves a lasting rearrangement of the film.", "r²SCAN": 21.4, "LAK": 21.7, "HSE06": 22.3}, {"member": "cell 3, site 165, Ga 6 (5 O)", "r²SCAN": 9.8, "LAK": 10.0, "HSE06": 10.1}, {"note": "Its form leaves a lasting rearrangement of the film."}, {"member": "cell 4, site 168, Ga 42 (4 O)", "note": "Its form leaves a lasting rearrangement of the film.", "r²SCAN": 24.3, "LAK": 24.3, "HSE06": 25.0}, {"member": "cell 4, site 179, Ga 22 (4 O)", "HSE06": 15.8}, {"member": "cell 4, site 93, Ga 45 (5 O)", "r²SCAN": 13.5, "LAK": 13.5}, {"member": "cell 5, site 112, Ga 19 (4 O)", "note": "Its form leaves a lasting rearrangement of the film.", "r²SCAN": 20.6, "HSE06": 21.3}, {"member": "cell 5, site 116, Ga 15 (4 O)", "r²SCAN": 32.3, "LAK": 32.3, "HSE06": 33.3}, {"r²SCAN": 5.8, "LAK": 5.9, "HSE06": 6.0}, {"member": "cell 5, site 165, Ga 69 (6 O)", "r²SCAN": 9.1, "LAK": 9.3, "HSE06": 9.4}, {"member": "cell 6, site 102, Ga 5 (5 O)", "note": "Its form lies over another that a wider search found at its site.", "r²SCAN": 29.4, "LAK": 29.9, "HSE06": 30.5}, {"member": "cell 6, site 112, Ga 8 (4 O)", "r²SCAN": 24.6, "LAK": 24.6, "HSE06": 25.4}, {"member": "cell 6, site 126, Ga 45 (5 O)", "r²SCAN": 11.8, "LAK": 12.0, "HSE06": 12.4}, {"member": "cell 7, site 131, Ga 58 (5 O)", "r²SCAN": 16.4, "LAK": 16.3, "HSE06": 16.5}, {"member": "cell 7, site 166, Ga 20 (6 O)", "r²SCAN": 11.4, "LAK": 11.6, "HSE06": 11.8}, {"member": "cell 7, site 179, Ga 27 (4 O)", "r²SCAN": 22.0, "LAK": 22.2, "HSE06": 23.0}, {"member": "cell 7, site 75, Ga 6 (4 O)", "note": "Its form leaves a lasting rearrangement of the film.", "r²SCAN": 15.6, "LAK": 15.7, "HSE06": 16.1}, {"member": "cell 8, site 121, Ga 47 (5 O)", "r²SCAN": 6.5, "LAK": 6.4, "HSE06": 6.6}, {"member": "cell 8, site 129, Ga 38 (4 O)", "r²SCAN": 20.4, "HSE06": 21.0}, {"member": "cell 8, site 156, Ga 2 (4 O)", "note": "Its form leaves a lasting rearrangement of the film. Its form lies over another that a wider search found at its site.", "r²SCAN": 23.9, "LAK": 24.2, "HSE06": 25.0}, {"member": "cell 8, site 83, Ga 12 (4 O)", "r²SCAN": 29.8, "LAK": 29.9, "HSE06": 30.9}]}, {"quantity": "the size of ⁷¹Ga's C_Q at the nearest metal to an H on metal at charge −1, in MHz", "methods_and_checks": ["Plane-wave PAW DFT in VASP 6.6.1, with the potentials In_d, Ga_d_GW, Zn, O and H, at 450 eV, in a periodic amorphous cell of about 72 metal atoms, made self-consistent at the one k-point (¼, ¼, ¼). Each run begins with a rough one in PBEsol, which in a charged cell gives a BRMIX warning, as it starts from neutral atoms. Every run is a single point at a structure that r²SCAN relaxed in our DFT code, in a cell that a learned potential had quenched. A defect's structure is a minimum from a search about one site. It needn't be the lowest there, nor its charge the stable one. The cell has one defect for about 100 O, and a uniform background cancels any charge. Its O are matched to the perfect film's by the least movement, which also names any vacant site, and a distance from the defect is from the nearest of that site and its H. r²SCAN and LAK are meta-GGAs, and HSE06 is a screened hybrid. A quadrupole coupling, as NMR sees it, is C_Q = eQV_zz/h, where V_zz is the largest principal value in size of the electric field gradient at the nucleus, with the atoms at rest and no spin. η is that tensor's asymmetry, from 0 to 1, and near 1 the sign of C_Q means little. Q is 2.85783 for ²H, −25.58 for ¹⁷O, 772 for ¹¹⁵In, 107 for ⁷¹Ga and 122 for ⁶⁷Zn, in mb (Pyykkö, Mol. Phys. 116, 1328, 2018), the last good to 8%. The cores are frozen, so their polarisation is left out. The atoms described are any H, any hydroxyl's O, the nearest metal to any H on metal and, where electrons are trapped, the nearby metal or pair of metals whose spheres gain most s electrons in r²SCAN. Beside an H, those must also match the metals that hold the electrons in our DFT code. If that leaves no O or no metal, the most changed one is added, which is that within 4 Å whose 1s level the defect moves most, up or down. In, Ga and Zn count as bonded to O within 2.65, 2.35 and 2.5 Å, and to H within 2.45, 2.2 and 2.25, and H to O within 1.3. Against PySCF's r²SCAN with all electrons in 11 small molecules, the gradients at In, Ga and Zn were on average 10 to 12% too small with the usual potentials, and 2 to 4% with semicore ones, which free the next s and p shells. With either they were about 4% too small at O, and 3% too large at H. In four cells of amorphous InGaZnO₄, semicore potentials raised In's by 10%, Ga's by 9% and Zn's by 4%. No value here is corrected for that. In five defects' cells with the usual potentials, a cutoff of 600 eV or four k-points moved an element's in r²SCAN by under 1% on average. No larger cell was tried, and no second code has repeated a film. Against seven measured couplings of Zn, Ga and O in crystalline oxides and hydroxides, r²SCAN's median miss was 20%, which misses our bar of 15%, LAK's 20% and HSE06's 18%. r²SCAN's were 20 to 26% too small at three Ga, 43% at the one Zn, and up to 17% too large at three O. With semicore potentials, which we tried afterwards, its median miss was 18%. We found none at In or H, or in a film."], "members": [{"member": "cell 1, site 107, Ga 9 (3 O and 1 H)", "note": "Its form is of a sort that usually isn't the lowest at this charge. Its form relaxes to another structure in HSE06.", "r²SCAN": 17.2, "LAK": 17.0, "HSE06": 17.5}, {"member": "cell 1, site 108, Ga 28 (4 O and 1 H)", "note": "Its form is of a sort that usually isn't the lowest at this charge.", "r²SCAN": 45.6, "LAK": 46.0, "HSE06": 47.0}, {"note": "Its form is of a sort that usually isn't the lowest at this charge.", "r²SCAN": 14.7, "LAK": 14.7, "HSE06": 14.9}, {"member": "cell 1, site 80, Ga 18 (4 O and 1 H)", "note": "Its form leaves a lasting rearrangement of the film. Its form is of a sort that usually isn't the lowest at this charge.", "r²SCAN": 34.3, "LAK": 34.5, "HSE06": 35.2}, {"member": "cell 2, site 103, Ga 44 (4 O and 1 H)", "note": "Its form is of a sort that usually isn't the lowest at this charge.", "r²SCAN": 21.1, "LAK": 21.3, "HSE06": 21.5}, {"member": "cell 2, site 114, Ga 15 (4 O and 1 H)", "note": "Its form is of a sort that usually isn't the lowest at this charge.", "r²SCAN": 23.7, "LAK": 23.9, "HSE06": 24.4}, {"note": "Its form lies over another that a wider search found at its site. Its form is of a sort that usually isn't the lowest at this charge.", "HSE06": 21.2}, {"note": "Its form is of a sort that usually isn't the lowest at this charge.", "r²SCAN": 37.0, "LAK": 37.5, "HSE06": 38.3}, {"member": "cell 2, site 154, Ga 35 (3 O and 1 H)", "note": "Its form is of a sort that usually isn't the lowest at this charge.", "r²SCAN": 30.0, "LAK": 29.7}, {"note": "Its form leaves a lasting rearrangement of the film. Its form is of a sort that usually isn't the lowest at this charge.", "r²SCAN": 29.5, "LAK": 29.6, "HSE06": 30.2}, {"member": "cell 3, site 144, Ga 25 (4 O and 1 H)", "note": "Its form leaves a lasting rearrangement of the film. Its form is of a sort that usually isn't the lowest at this charge.", "r²SCAN": 25.7, "LAK": 25.8, "HSE06": 26.5}, {"note": "Its form is of a sort that usually isn't the lowest at this charge.", "r²SCAN": 25.6, "LAK": 25.5, "HSE06": 26.1}, {"member": "cell 3, site 165, Ga 50 (5 O and 1 H)", "note": "Its form is of a sort that usually isn't the lowest at this charge.", "r²SCAN": 6.5, "LAK": 6.8, "HSE06": 6.7}, {"note": "Its form is of a sort that usually isn't the lowest at this charge.", "HSE06": 22.3}, {"member": "cell 4, site 168, Ga 36 (3 O and 1 H)", "note": "Its form leaves a lasting rearrangement of the film. Its form is of a sort that usually isn't the lowest at this charge.", "r²SCAN": 28.9, "LAK": 29.0, "HSE06": 29.6}, {"member": "cell 4, site 179, Ga 47 (3 O and 1 H)", "note": "Its form leaves a lasting rearrangement of the film. Its form is of a sort that usually isn't the lowest at this charge.", "r²SCAN": 24.6, "LAK": 24.8, "HSE06": 25.5}, {"member": "cell 4, site 93, Ga 10 (3 O and 1 H)", "note": "Its form is of a sort that usually isn't the lowest at this charge.", "r²SCAN": 32.9, "LAK": 32.8, "HSE06": 33.8}, {"member": "cell 5, site 112, Ga 19 (3 O and 1 H)", "note": "Its form leaves a lasting rearrangement of the film. Its form is of a sort that usually isn't the lowest at this charge.", "r²SCAN": 26.8, "LAK": 26.6, "HSE06": 27.3}, {"member": "cell 5, site 116, Ga 30 (3 O and 1 H)", "note": "Its form is of a sort that usually isn't the lowest at this charge.", "r²SCAN": 23.4, "LAK": 23.4, "HSE06": 23.8}, {"note": "Its form is of a sort that usually isn't the lowest at this charge.", "r²SCAN": 25.3, "LAK": 25.1, "HSE06": 26.0}, {"member": "cell 5, site 165, Ga 42 (4 O and 1 H)", "note": "Its form leaves a lasting rearrangement of the film. Its form is of a sort that usually isn't the lowest at this charge.", "r²SCAN": 31.3, "LAK": 31.5, "HSE06": 31.9}, {"member": "cell 6, site 102, Ga 51 (3 O and 1 H)", "note": "Its form is of a sort that usually isn't the lowest at this charge.", "r²SCAN": 46.3, "LAK": 46.3, "HSE06": 47.4}, {"member": "cell 6, site 112, Ga 4 (4 O and 1 H)", "note": "Its form leaves a lasting rearrangement of the film. Its form is of a sort that usually isn't the lowest at this charge.", "LAK": 20.9, "HSE06": 21.5}, {"member": "cell 6, site 126, Ga 49 (3 O and 1 H)", "note": "Its form is of a sort that usually isn't the lowest at this charge.", "r²SCAN": 24.0, "LAK": 23.6, "HSE06": 24.4}, {"member": "cell 6, site 144, Ga 8 (3 O and 1 H)", "note": "Its form is of a sort that usually isn't the lowest at this charge.", "r²SCAN": 6.7, "LAK": 6.8, "HSE06": 6.9}, {"member": "cell 7, site 131, Ga 2 (4 O and 1 H)", "note": "Its form is of a sort that usually isn't the lowest at this charge.", "r²SCAN": 16.7, "LAK": 16.9, "HSE06": 17.3}, {"member": "cell 7, site 166, Ga 16 (5 O and 1 H)", "note": "Its form is of a sort that usually isn't the lowest at this charge.", "r²SCAN": 23.4, "LAK": 23.7, "HSE06": 24.0}, {"member": "cell 7, site 179, Ga 48 (3 O and 1 H)", "note": "Its form leaves a lasting rearrangement of the film. Its form is of a sort that usually isn't the lowest at this charge.", "r²SCAN": 9.6, "LAK": 9.5, "HSE06": 9.9}, {"member": "cell 7, site 75, Ga 68 (4 O and 1 H)", "note": "Its form is of a sort that usually isn't the lowest at this charge.", "r²SCAN": 15.9, "LAK": 15.9, "HSE06": 16.3}, {"member": "cell 8, site 121, Ga 34 (4 O and 1 H)", "note": "Its form is of a sort that usually isn't the lowest at this charge.", "r²SCAN": 29.0, "LAK": 29.1, "HSE06": 29.6}, {"member": "cell 8, site 129, Ga 69 (4 O and 1 H)", "note": "Its form is of a sort that usually isn't the lowest at this charge.", "r²SCAN": 19.5, "LAK": 19.3, "HSE06": 20.0}, {"member": "cell 8, site 156, Ga 21 (3 O and 1 H)", "note": "Its form is of a sort that usually isn't the lowest at this charge.", "r²SCAN": 14.5, "LAK": 14.6, "HSE06": 14.8}, {"member": "cell 8, site 83, Ga 4 (3 O and 1 H)", "note": "Its form is of a sort that usually isn't the lowest at this charge.", "r²SCAN": 38.7, "LAK": 38.5, "HSE06": 39.7}]}, {"quantity": "the size of ⁷¹Ga's C_Q at a metal with a share of the trapped electrons at charge −1 (with two electrons trapped on metals), in MHz", "methods_and_checks": ["Plane-wave PAW DFT in VASP 6.6.1, with the potentials In_d, Ga_d_GW, Zn, O and H, at 450 eV, in a periodic amorphous cell of about 72 metal atoms, made self-consistent at the one k-point (¼, ¼, ¼). Each run begins with a rough one in PBEsol, which in a charged cell gives a BRMIX warning, as it starts from neutral atoms. Every run is a single point at a structure that r²SCAN relaxed in our DFT code, in a cell that a learned potential had quenched. A defect's structure is a minimum from a search about one site. It needn't be the lowest there, nor its charge the stable one. The cell has one defect for about 100 O, and a uniform background cancels any charge. Its O are matched to the perfect film's by the least movement, which also names any vacant site, and a distance from the defect is from the nearest of that site and its H. r²SCAN and LAK are meta-GGAs, and HSE06 is a screened hybrid. A quadrupole coupling, as NMR sees it, is C_Q = eQV_zz/h, where V_zz is the largest principal value in size of the electric field gradient at the nucleus, with the atoms at rest and no spin. η is that tensor's asymmetry, from 0 to 1, and near 1 the sign of C_Q means little. Q is 2.85783 for ²H, −25.58 for ¹⁷O, 772 for ¹¹⁵In, 107 for ⁷¹Ga and 122 for ⁶⁷Zn, in mb (Pyykkö, Mol. Phys. 116, 1328, 2018), the last good to 8%. The cores are frozen, so their polarisation is left out. The atoms described are any H, any hydroxyl's O, the nearest metal to any H on metal and, where electrons are trapped, the nearby metal or pair of metals whose spheres gain most s electrons in r²SCAN. Beside an H, those must also match the metals that hold the electrons in our DFT code. If that leaves no O or no metal, the most changed one is added, which is that within 4 Å whose 1s level the defect moves most, up or down. In, Ga and Zn count as bonded to O within 2.65, 2.35 and 2.5 Å, and to H within 2.45, 2.2 and 2.25, and H to O within 1.3. Against PySCF's r²SCAN with all electrons in 11 small molecules, the gradients at In, Ga and Zn were on average 10 to 12% too small with the usual potentials, and 2 to 4% with semicore ones, which free the next s and p shells. With either they were about 4% too small at O, and 3% too large at H. In four cells of amorphous InGaZnO₄, semicore potentials raised In's by 10%, Ga's by 9% and Zn's by 4%. No value here is corrected for that. In five defects' cells with the usual potentials, a cutoff of 600 eV or four k-points moved an element's in r²SCAN by under 1% on average. No larger cell was tried, and no second code has repeated a film. Against seven measured couplings of Zn, Ga and O in crystalline oxides and hydroxides, r²SCAN's median miss was 20%, which misses our bar of 15%, LAK's 20% and HSE06's 18%. r²SCAN's were 20 to 26% too small at three Ga, 43% at the one Zn, and up to 17% too large at three O. With semicore potentials, which we tried afterwards, its median miss was 18%. We found none at In or H, or in a film."], "members": [{"member": "cell 1, site 107, Ga 9 (3 O)", "note": "Its form is of a sort that in HSE06 is almost never as stable as charge +1, except in Ga-rich films with no In.", "r²SCAN": 32.9, "LAK": 33.4, "HSE06": 33.2}, {"member": "cell 1, site 108, Ga 34 (3 O)", "note": "Its form is of a sort that in HSE06 is almost never as stable as charge +1, except in Ga-rich films with no In.", "r²SCAN": 27.6, "LAK": 29.0, "HSE06": 28.8}, {"member": "cell 1, site 108, Ga 51 (3 O)", "note": "Its form is of a sort that in HSE06 is almost never as stable as charge +1, except in Ga-rich films with no In.", "r²SCAN": 22.1, "LAK": 23.6, "HSE06": 23.4}, {"note": "Its form is of a sort that in HSE06 is almost never as stable as charge +1, except in Ga-rich films with no In.", "r²SCAN": 15.9, "LAK": 17.4, "HSE06": 16.8}, {"note": "Its form is of a sort that in HSE06 is almost never as stable as charge +1, except in Ga-rich films with no In.", "r²SCAN": 35.6, "LAK": 37.2, "HSE06": 37.0}, {"member": "cell 1, site 80, Ga 31 (3 O)", "note": "Its form is of a sort that in HSE06 is almost never as stable as charge +1, except in Ga-rich films with no In.", "r²SCAN": 25.0, "LAK": 26.2, "HSE06": 26.3}, {"member": "cell 1, site 80, Ga 5 (4 O)", "note": "Its form is of a sort that in HSE06 is almost never as stable as charge +1, except in Ga-rich films with no In.", "r²SCAN": 12.0, "LAK": 13.2, "HSE06": 12.8}, {"member": "cell 2, site 103, Ga 0 (4 O)", "note": "Its form leaves a lasting rearrangement of the film. Its form is of a sort that in HSE06 is almost never as stable as charge +1, except in Ga-rich films with no In.", "r²SCAN": 41.1, "LAK": 42.5, "HSE06": 42.4}, {"member": "cell 2, site 103, Ga 62 (3 O)", "note": "Its form leaves a lasting rearrangement of the film. Its form is of a sort that in HSE06 is almost never as stable as charge +1, except in Ga-rich films with no In.", "LAK": 33.2, "HSE06": 32.7}, {"member": "cell 2, site 114, Ga 51 (3 O)", "note": "Its form leaves a lasting rearrangement of the film. Its form is of a sort that in HSE06 is almost never as stable as charge +1, except in Ga-rich films with no In.", "r²SCAN": 19.4, "LAK": 20.3, "HSE06": 20.1}, {"member": "cell 2, site 114, Ga 56 (3 O)", "note": "Its form leaves a lasting rearrangement of the film. Its form is of a sort that in HSE06 is almost never as stable as charge +1, except in Ga-rich films with no In.", "r²SCAN": 32.1, "LAK": 33.3, "HSE06": 33.4}, {"note": "Its form leaves a lasting rearrangement of the film. Its form is of a sort that in HSE06 is almost never as stable as charge +1, except in Ga-rich films with no In.", "r²SCAN": 28.3, "LAK": 29.8, "HSE06": 29.7}, {"note": "Its form leaves a lasting rearrangement of the film. Its form is of a sort that in HSE06 is almost never as stable as charge +1, except in Ga-rich films with no In.", "r²SCAN": 15.7, "LAK": 16.4, "HSE06": 16.2}, {"member": "cell 2, site 154, Ga 16 (4 O)", "note": "Its form leaves a lasting rearrangement of the film. Its form is of a sort that in HSE06 is almost never as stable as charge +1, except in Ga-rich films with no In.", "r²SCAN": 17.7, "LAK": 19.3, "HSE06": 18.5}, {"member": "cell 2, site 154, Ga 46 (3 O)", "note": "Its form leaves a lasting rearrangement of the film. Its form is of a sort that in HSE06 is almost never as stable as charge +1, except in Ga-rich films with no In.", "r²SCAN": 25.2, "LAK": 26.1, "HSE06": 25.7}, {"note": "Its form leaves a lasting rearrangement of the film. Its form is of a sort that in HSE06 is almost never as stable as charge +1, except in Ga-rich films with no In.", "r²SCAN": 46.9, "LAK": 47.6, "HSE06": 47.7}, {"member": "cell 3, site 144, Ga 2 (3 O)", "note": "Its form leaves a lasting rearrangement of the film. Its form is of a sort that in HSE06 is almost never as stable as charge +1, except in Ga-rich films with no In.", "r²SCAN": 26.8, "LAK": 28.3, "HSE06": 27.9}, {"member": "cell 3, site 144, Ga 50 (4 O)", "note": "Its form leaves a lasting rearrangement of the film. Its form is of a sort that in HSE06 is almost never as stable as charge +1, except in Ga-rich films with no In.", "r²SCAN": 21.4, "LAK": 22.7, "HSE06": 22.4}, {"note": "Its form leaves a lasting rearrangement of the film. Its form is of a sort that in HSE06 is almost never as stable as charge +1, except in Ga-rich films with no In.", "r²SCAN": 28.3, "LAK": 29.3, "HSE06": 29.4}, {"note": "Its form leaves a lasting rearrangement of the film. Its form is of a sort that in HSE06 is almost never as stable as charge +1, except in Ga-rich films with no In.", "r²SCAN": 23.1, "LAK": 24.5, "HSE06": 24.2}, {"member": "cell 3, site 165, Ga 2 (3 O)", "note": "Its form leaves a lasting rearrangement of the film. Its form is of a sort that in HSE06 is almost never as stable as charge +1, except in Ga-rich films with no In.", "r²SCAN": 26.3, "LAK": 27.9, "HSE06": 27.4}, {"member": "cell 3, site 165, Ga 50 (4 O)", "note": "Its form leaves a lasting rearrangement of the film. Its form is of a sort that in HSE06 is almost never as stable as charge +1, except in Ga-rich films with no In.", "r²SCAN": 20.9, "LAK": 22.4, "HSE06": 21.9}, {"note": "Its form leaves a lasting rearrangement of the film. Its form lies over another that a wider search found at its site. Its form is of a sort that in HSE06 is almost never as stable as charge +1, except in Ga-rich films with no In.", "r²SCAN": 26.4, "LAK": 28.0, "HSE06": 27.6}, {"note": "Its form leaves a lasting rearrangement of the film. Its form lies over another that a wider search found at its site. Its form is of a sort that in HSE06 is almost never as stable as charge +1, except in Ga-rich films with no In.", "r²SCAN": 26.6, "LAK": 27.6, "HSE06": 27.7}, {"note": "Its form leaves a lasting rearrangement of the film. Its form is of a sort that in HSE06 is almost never as stable as charge +1, except in Ga-rich films with no In.", "r²SCAN": 27.3, "LAK": 28.9, "HSE06": 28.6}, {"note": "Its form leaves a lasting rearrangement of the film. Its form is of a sort that in HSE06 is almost never as stable as charge +1, except in Ga-rich films with no In.", "r²SCAN": 26.1, "LAK": 27.1, "HSE06": 27.1}, {"member": "cell 4, site 168, Ga 56 (3 O)", "note": "Its form leaves a lasting rearrangement of the film. Its form lies over another that a wider search found at its site. Its form is of a sort that in HSE06 is almost never as stable as charge +1, except in Ga-rich films with no In.", "r²SCAN": 36.3, "LAK": 38.0, "HSE06": 37.7}, {"member": "cell 4, site 168, from a search of the whole cell, Ga 41 (3 O)", "note": "Its form is of a sort that in HSE06 is almost never as stable as charge +1, except in Ga-rich films with no In.", "LAK": 23.1, "HSE06": 22.7}, {"member": "cell 4, site 168, from a search of the whole cell, Ga 42 (3 O)", "note": "Its form is of a sort that in HSE06 is almost never as stable as charge +1, except in Ga-rich films with no In.", "r²SCAN": 22.1, "LAK": 22.9, "HSE06": 22.9}, {"member": "cell 4, site 179, Ga 58 (4 O)", "note": "Its form lies over another that a wider search found at its site. Its form is of a sort that in HSE06 is almost never as stable as charge +1, except in Ga-rich films with no In.", "r²SCAN": 23.6, "LAK": 24.9, "HSE06": 24.5}, {"member": "cell 4, site 179, Ga 66 (3 O)", "note": "Its form lies over another that a wider search found at its site. Its form is of a sort that in HSE06 is almost never as stable as charge +1, except in Ga-rich films with no In.", "r²SCAN": 29.1, "LAK": 29.9, "HSE06": 29.9}, {"member": "cell 4, site 93, Ga 41 (3 O)", "note": "Its form is of a sort that in HSE06 is almost never as stable as charge +1, except in Ga-rich films with no In.", "r²SCAN": 30.0, "LAK": 31.7, "HSE06": 31.3}, {"member": "cell 4, site 93, Ga 42 (3 O)", "note": "Its form is of a sort that in HSE06 is almost never as stable as charge +1, except in Ga-rich films with no In.", "r²SCAN": 18.7, "LAK": 19.6, "HSE06": 19.6}, {"member": "cell 5, site 112, Ga 19 (3 O)", "note": "Its form leaves a lasting rearrangement of the film. Its form is of a sort that in HSE06 is almost never as stable as charge +1, except in Ga-rich films with no In.", "LAK": 22.1, "HSE06": 21.7}, {"member": "cell 5, site 112, Ga 32 (3 O)", "note": "Its form leaves a lasting rearrangement of the film. Its form is of a sort that in HSE06 is almost never as stable as charge +1, except in Ga-rich films with no In.", "r²SCAN": 24.4, "LAK": 25.7, "HSE06": 25.7}, {"member": "cell 5, site 116, Ga 15 (3 O)", "note": "Its form leaves a lasting rearrangement of the film. Its form is of a sort that in HSE06 is almost never as stable as charge +1, except in Ga-rich films with no In.", "r²SCAN": 23.5, "LAK": 24.9, "HSE06": 24.6}, {"member": "cell 5, site 116, Ga 46 (3 O)", "note": "Its form leaves a lasting rearrangement of the film. Its form is of a sort that in HSE06 is almost never as stable as charge +1, except in Ga-rich films with no In.", "r²SCAN": 23.8, "LAK": 24.6, "HSE06": 25.0}, {"note": "Its form leaves a lasting rearrangement of the film. Its form lies over another that a wider search found at its site. Its form is of a sort that in HSE06 is almost never as stable as charge +1, except in Ga-rich films with no In."}, {"note": "Its form leaves a lasting rearrangement of the film. Its form lies over another that a wider search found at its site. Its form is of a sort that in HSE06 is almost never as stable as charge +1, except in Ga-rich films with no In."}, {"member": "cell 5, site 165, Ga 44 (3 O)", "note": "Its form leaves a lasting rearrangement of the film. Its form is of a sort that in HSE06 is almost never as stable as charge +1, except in Ga-rich films with no In.", "r²SCAN": 27.3, "LAK": 29.0, "HSE06": 28.4}, {"member": "cell 5, site 165, Ga 6 (3 O)", "note": "Its form leaves a lasting rearrangement of the film. Its form is of a sort that in HSE06 is almost never as stable as charge +1, except in Ga-rich films with no In.", "r²SCAN": 24.7, "LAK": 25.5, "HSE06": 25.2}, {"member": "cell 6, site 102, Ga 26 (3 O)", "note": "Its form is shallow in r²SCAN, and may ionise in a larger cell. Its form lies over another that a wider search found at its site. Its form is of a sort that in HSE06 is almost never as stable as charge +1, except in Ga-rich films with no In.", "r²SCAN": 9.9, "LAK": 10.1, "HSE06": 9.9}, {"member": "cell 6, site 112, Ga 33 (3 O)", "note": "Its form leaves a lasting rearrangement of the film. Its form lies over another that a wider search found at its site. Its form is of a sort that in HSE06 is almost never as stable as charge +1, except in Ga-rich films with no In.", "r²SCAN": 32.9, "LAK": 34.6, "HSE06": 34.3}, {"member": "cell 6, site 126, Ga 47 (4 O)", "note": "Its form leaves a lasting rearrangement of the film. Its form is of a sort that in HSE06 is almost never as stable as charge +1, except in Ga-rich films with no In.", "r²SCAN": 27.6, "LAK": 28.9, "HSE06": 28.9}, {"member": "cell 6, site 126, Ga 8 (3 O)", "note": "Its form leaves a lasting rearrangement of the film. Its form is of a sort that in HSE06 is almost never as stable as charge +1, except in Ga-rich films with no In.", "r²SCAN": 22.7, "LAK": 24.1, "HSE06": 24.0}, {"member": "cell 6, site 144, Ga 20 (3 O)", "note": "Its form is of a sort that in HSE06 is almost never as stable as charge +1, except in Ga-rich films with no In.", "r²SCAN": 32.7, "LAK": 34.3, "HSE06": 33.8}, {"member": "cell 7, site 131, Ga 3 (3 O)", "note": "Its form leaves a lasting rearrangement of the film. Its form is of a sort that in HSE06 is almost never as stable as charge +1, except in Ga-rich films with no In.", "r²SCAN": 27.6, "LAK": 28.9, "HSE06": 28.7}, {"member": "cell 7, site 131, Ga 57 (3 O)", "note": "Its form leaves a lasting rearrangement of the film. Its form is of a sort that in HSE06 is almost never as stable as charge +1, except in Ga-rich films with no In.", "r²SCAN": 27.2, "LAK": 27.7, "HSE06": 28.2}, {"member": "cell 7, site 166, Ga 2 (3 O)", "note": "Its form is of a sort that in HSE06 is almost never as stable as charge +1, except in Ga-rich films with no In.", "r²SCAN": 24.0, "LAK": 25.1, "HSE06": 25.2}, {"member": "cell 7, site 166, Ga 41 (3 O)", "note": "Its form is of a sort that in HSE06 is almost never as stable as charge +1, except in Ga-rich films with no In.", "r²SCAN": 31.1, "LAK": 32.4, "HSE06": 32.3}, {"member": "cell 7, site 179, Ga 15 (4 O)", "note": "Its form leaves a lasting rearrangement of the film. Its form is of a sort that in HSE06 is almost never as stable as charge +1, except in Ga-rich films with no In.", "r²SCAN": 24.9, "LAK": 26.6, "HSE06": 26.1}, {"member": "cell 7, site 179, Ga 54 (3 O)", "note": "Its form leaves a lasting rearrangement of the film. Its form is of a sort that in HSE06 is almost never as stable as charge +1, except in Ga-rich films with no In.", "r²SCAN": 22.4, "LAK": 24.0, "HSE06": 23.4}, {"member": "cell 7, site 75, Ga 15 (4 O)", "note": "Its form leaves a lasting rearrangement of the film. Its form is of a sort that in HSE06 is almost never as stable as charge +1, except in Ga-rich films with no In.", "r²SCAN": 28.3, "LAK": 29.4, "HSE06": 29.2}, {"member": "cell 7, site 75, Ga 54 (3 O)", "note": "Its form leaves a lasting rearrangement of the film. Its form is of a sort that in HSE06 is almost never as stable as charge +1, except in Ga-rich films with no In.", "r²SCAN": 24.2, "LAK": 25.8, "HSE06": 25.2}, {"member": "cell 8, site 121, Ga 3 (3 O)", "note": "Its form lies over another that a wider search found at its site. Its form is of a sort that in HSE06 is almost never as stable as charge +1, except in Ga-rich films with no In.", "r²SCAN": 22.9, "LAK": 24.3, "HSE06": 24.1}, {"member": "cell 8, site 129, Ga 3 (3 O)", "note": "Its form lies over another that a wider search found at its site. Its form is of a sort that in HSE06 is almost never as stable as charge +1, except in Ga-rich films with no In.", "r²SCAN": 24.3, "LAK": 25.9, "HSE06": 25.7}, {"member": "cell 8, site 156, Ga 14 (4 O)", "note": "Its form is of a sort that in HSE06 is almost never as stable as charge +1, except in Ga-rich films with no In.", "r²SCAN": 21.9, "LAK": 22.5, "HSE06": 22.4}, {"member": "cell 8, site 156, Ga 50 (3 O)", "note": "Its form is of a sort that in HSE06 is almost never as stable as charge +1, except in Ga-rich films with no In.", "r²SCAN": 23.8, "LAK": 25.3, "HSE06": 25.1}, {"member": "cell 8, site 83, Ga 12 (3 O)", "note": "Its form leaves a lasting rearrangement of the film. Its form is of a sort that in HSE06 is almost never as stable as charge +1, except in Ga-rich films with no In.", "r²SCAN": 21.3, "LAK": 22.4, "HSE06": 22.2}, {"member": "cell 8, site 83, Ga 4 (3 O)", "note": "Its form leaves a lasting rearrangement of the film. Its form is of a sort that in HSE06 is almost never as stable as charge +1, except in Ga-rich films with no In.", "r²SCAN": 23.5, "LAK": 25.3, "HSE06": 24.8}]}, {"quantity": "the size of ²H's C_Q at an H on metal at charge −1, in MHz", "methods_and_checks": ["Plane-wave PAW DFT in VASP 6.6.1, with the potentials In_d, Ga_d_GW, Zn, O and H, at 450 eV, in a periodic amorphous cell of about 72 metal atoms, made self-consistent at the one k-point (¼, ¼, ¼). Each run begins with a rough one in PBEsol, which in a charged cell gives a BRMIX warning, as it starts from neutral atoms. Every run is a single point at a structure that r²SCAN relaxed in our DFT code, in a cell that a learned potential had quenched. A defect's structure is a minimum from a search about one site. It needn't be the lowest there, nor its charge the stable one. The cell has one defect for about 100 O, and a uniform background cancels any charge. Its O are matched to the perfect film's by the least movement, which also names any vacant site, and a distance from the defect is from the nearest of that site and its H. r²SCAN and LAK are meta-GGAs, and HSE06 is a screened hybrid. A quadrupole coupling, as NMR sees it, is C_Q = eQV_zz/h, where V_zz is the largest principal value in size of the electric field gradient at the nucleus, with the atoms at rest and no spin. η is that tensor's asymmetry, from 0 to 1, and near 1 the sign of C_Q means little. Q is 2.85783 for ²H, −25.58 for ¹⁷O, 772 for ¹¹⁵In, 107 for ⁷¹Ga and 122 for ⁶⁷Zn, in mb (Pyykkö, Mol. Phys. 116, 1328, 2018), the last good to 8%. The cores are frozen, so their polarisation is left out. The atoms described are any H, any hydroxyl's O, the nearest metal to any H on metal and, where electrons are trapped, the nearby metal or pair of metals whose spheres gain most s electrons in r²SCAN. Beside an H, those must also match the metals that hold the electrons in our DFT code. If that leaves no O or no metal, the most changed one is added, which is that within 4 Å whose 1s level the defect moves most, up or down. In, Ga and Zn count as bonded to O within 2.65, 2.35 and 2.5 Å, and to H within 2.45, 2.2 and 2.25, and H to O within 1.3. Against PySCF's r²SCAN with all electrons in 11 small molecules, the gradients at In, Ga and Zn were on average 10 to 12% too small with the usual potentials, and 2 to 4% with semicore ones, which free the next s and p shells. With either they were about 4% too small at O, and 3% too large at H. In four cells of amorphous InGaZnO₄, semicore potentials raised In's by 10%, Ga's by 9% and Zn's by 4%. No value here is corrected for that. In five defects' cells with the usual potentials, a cutoff of 600 eV or four k-points moved an element's in r²SCAN by under 1% on average. No larger cell was tried, and no second code has repeated a film. Against seven measured couplings of Zn, Ga and O in crystalline oxides and hydroxides, r²SCAN's median miss was 20%, which misses our bar of 15%, LAK's 20% and HSE06's 18%. r²SCAN's were 20 to 26% too small at three Ga, 43% at the one Zn, and up to 17% too large at three O. With semicore potentials, which we tried afterwards, its median miss was 18%. We found none at In or H, or in a film."], "members": [{"note": "Its form is of a sort that usually isn't the lowest at this charge. Its form relaxes to another structure in HSE06.", "r²SCAN": 0.078, "LAK": 0.082, "HSE06": 0.078}, {"note": "Its form is of a sort that usually isn't the lowest at this charge.", "r²SCAN": 0.082, "LAK": 0.086, "HSE06": 0.083}, {"note": "Its form is of a sort that usually isn't the lowest at this charge.", "r²SCAN": 0.088, "LAK": 0.09, "HSE06": 0.09}, {"note": "Its form leaves a lasting rearrangement of the film. Its form is of a sort that usually isn't the lowest at this charge.", "r²SCAN": 0.064, "LAK": 0.067, "HSE06": 0.065}, {"note": "Its form is of a sort that usually isn't the lowest at this charge.", "r²SCAN": 0.105, "LAK": 0.109, "HSE06": 0.109}, {"note": "Its form is of a sort that usually isn't the lowest at this charge.", "r²SCAN": 0.051, "LAK": 0.054, "HSE06": 0.052}, {"note": "Its form lies over another that a wider search found at its site. Its form is of a sort that usually isn't the lowest at this charge.", "r²SCAN": 0.07, "LAK": 0.072, "HSE06": 0.07}, {"note": "Its form is of a sort that usually isn't the lowest at this charge.", "r²SCAN": 0.075, "LAK": 0.078, "HSE06": 0.075}, {"note": "Its form is of a sort that usually isn't the lowest at this charge.", "r²SCAN": 0.08, "LAK": 0.083, "HSE06": 0.08}, {"note": "Its form leaves a lasting rearrangement of the film. Its form is of a sort that usually isn't the lowest at this charge.", "r²SCAN": 0.095, "LAK": 0.099, "HSE06": 0.096}, {"note": "Its form leaves a lasting rearrangement of the film. Its form is of a sort that usually isn't the lowest at this charge.", "r²SCAN": 0.071, "LAK": 0.073, "HSE06": 0.072}, {"note": "Its form is of a sort that usually isn't the lowest at this charge.", "r²SCAN": 0.096, "LAK": 0.1, "HSE06": 0.097}, {"note": "Its form is of a sort that usually isn't the lowest at this charge.", "r²SCAN": 0.043, "LAK": 0.045, "HSE06": 0.045}, {"note": "Its form is of a sort that usually isn't the lowest at this charge.", "r²SCAN": 0.067, "LAK": 0.071, "HSE06": 0.068}, {"note": "Its form leaves a lasting rearrangement of the film. Its form is of a sort that usually isn't the lowest at this charge.", "r²SCAN": 0.082, "LAK": 0.085, "HSE06": 0.082}, {"note": "Its form leaves a lasting rearrangement of the film. Its form is of a sort that usually isn't the lowest at this charge.", "r²SCAN": 0.074, "LAK": 0.077, "HSE06": 0.074}, {"note": "Its form is of a sort that usually isn't the lowest at this charge.", "r²SCAN": 0.083, "LAK": 0.087, "HSE06": 0.084}, {"note": "Its form leaves a lasting rearrangement of the film. Its form is of a sort that usually isn't the lowest at this charge.", "r²SCAN": 0.082, "LAK": 0.086, "HSE06": 0.083}, {"note": "Its form is of a sort that usually isn't the lowest at this charge.", "r²SCAN": 0.085, "LAK": 0.088, "HSE06": 0.085}, {"note": "Its form is of a sort that usually isn't the lowest at this charge.", "r²SCAN": 0.076, "LAK": 0.08, "HSE06": 0.077}, {"note": "Its form leaves a lasting rearrangement of the film. Its form is of a sort that usually isn't the lowest at this charge.", "r²SCAN": 0.083, "LAK": 0.086, "HSE06": 0.085}, {"note": "Its form is of a sort that usually isn't the lowest at this charge.", "r²SCAN": 0.095, "LAK": 0.099, "HSE06": 0.095}, {"note": "Its form leaves a lasting rearrangement of the film. Its form is of a sort that usually isn't the lowest at this charge.", "r²SCAN": 0.073, "LAK": 0.076, "HSE06": 0.073}, {"note": "Its form is of a sort that usually isn't the lowest at this charge.", "r²SCAN": 0.085, "LAK": 0.09, "HSE06": 0.085}, {"note": "Its form is of a sort that usually isn't the lowest at this charge.", "r²SCAN": 0.057, "LAK": 0.059, "HSE06": 0.057}, {"note": "Its form is of a sort that usually isn't the lowest at this charge.", "r²SCAN": 0.042, "LAK": 0.044, "HSE06": 0.043}, {"note": "Its form is of a sort that usually isn't the lowest at this charge.", "r²SCAN": 0.049, "LAK": 0.051, "HSE06": 0.05}, {"note": "Its form leaves a lasting rearrangement of the film. Its form is of a sort that usually isn't the lowest at this charge.", "r²SCAN": 0.09, "LAK": 0.093, "HSE06": 0.092}, {"note": "Its form is of a sort that usually isn't the lowest at this charge.", "r²SCAN": 0.082, "LAK": 0.085, "HSE06": 0.085}, {"note": "Its form is of a sort that usually isn't the lowest at this charge.", "r²SCAN": 0.069, "LAK": 0.072, "HSE06": 0.072}, {"note": "Its form is of a sort that usually isn't the lowest at this charge.", "r²SCAN": 0.071, "LAK": 0.075, "HSE06": 0.073}, {"note": "Its form is of a sort that usually isn't the lowest at this charge.", "r²SCAN": 0.08, "LAK": 0.083, "HSE06": 0.082}, {"note": "Its form is of a sort that usually isn't the lowest at this charge.", "r²SCAN": 0.099, "LAK": 0.103, "HSE06": 0.099}], "agreement": {"margin": 0.002, "all methods": {"on_each_member's_sign": {"agree": 33, "disagree": 0}, "on_each_pair's_order": {"agree": 459, "disagree": 0, "too_close_to_tell": 69}}, "LAK against r²SCAN": {"on_each_member's_sign": {"agree": 33, "disagree": 0}, "on_each_pair's_order": {"agree": 469, "disagree": 0, "too_close_to_tell": 59}, "mean_difference": 0.00321, "mean_absolute_difference_as_percent_of_the_mean_size": 4.2, "mean_absolute_difference_in_changes_between_members_as_percent_of_their_mean_size": 5.2}, "HSE06 against r²SCAN": {"on_each_member's_sign": {"agree": 33, "disagree": 0}, "on_each_pair's_order": {"agree": 462, "disagree": 0, "too_close_to_tell": 66}, "mean_difference": 0.00103, "mean_absolute_difference_as_percent_of_the_mean_size": 1.3, "mean_absolute_difference_in_changes_between_members_as_percent_of_their_mean_size": 6.5}}}, {"quantity": "the size of ²H's C_Q at a hydroxyl's H at charge −1 (with two electrons trapped on metals), in MHz", "methods_and_checks": ["Plane-wave PAW DFT in VASP 6.6.1, with the potentials In_d, Ga_d_GW, Zn, O and H, at 450 eV, in a periodic amorphous cell of about 72 metal atoms, made self-consistent at the one k-point (¼, ¼, ¼). Each run begins with a rough one in PBEsol, which in a charged cell gives a BRMIX warning, as it starts from neutral atoms. Every run is a single point at a structure that r²SCAN relaxed in our DFT code, in a cell that a learned potential had quenched. A defect's structure is a minimum from a search about one site. It needn't be the lowest there, nor its charge the stable one. The cell has one defect for about 100 O, and a uniform background cancels any charge. Its O are matched to the perfect film's by the least movement, which also names any vacant site, and a distance from the defect is from the nearest of that site and its H. r²SCAN and LAK are meta-GGAs, and HSE06 is a screened hybrid. A quadrupole coupling, as NMR sees it, is C_Q = eQV_zz/h, where V_zz is the largest principal value in size of the electric field gradient at the nucleus, with the atoms at rest and no spin. η is that tensor's asymmetry, from 0 to 1, and near 1 the sign of C_Q means little. Q is 2.85783 for ²H, −25.58 for ¹⁷O, 772 for ¹¹⁵In, 107 for ⁷¹Ga and 122 for ⁶⁷Zn, in mb (Pyykkö, Mol. Phys. 116, 1328, 2018), the last good to 8%. The cores are frozen, so their polarisation is left out. The atoms described are any H, any hydroxyl's O, the nearest metal to any H on metal and, where electrons are trapped, the nearby metal or pair of metals whose spheres gain most s electrons in r²SCAN. Beside an H, those must also match the metals that hold the electrons in our DFT code. If that leaves no O or no metal, the most changed one is added, which is that within 4 Å whose 1s level the defect moves most, up or down. In, Ga and Zn count as bonded to O within 2.65, 2.35 and 2.5 Å, and to H within 2.45, 2.2 and 2.25, and H to O within 1.3. Against PySCF's r²SCAN with all electrons in 11 small molecules, the gradients at In, Ga and Zn were on average 10 to 12% too small with the usual potentials, and 2 to 4% with semicore ones, which free the next s and p shells. With either they were about 4% too small at O, and 3% too large at H. In four cells of amorphous InGaZnO₄, semicore potentials raised In's by 10%, Ga's by 9% and Zn's by 4%. No value here is corrected for that. In five defects' cells with the usual potentials, a cutoff of 600 eV or four k-points moved an element's in r²SCAN by under 1% on average. No larger cell was tried, and no second code has repeated a film. Against seven measured couplings of Zn, Ga and O in crystalline oxides and hydroxides, r²SCAN's median miss was 20%, which misses our bar of 15%, LAK's 20% and HSE06's 18%. r²SCAN's were 20 to 26% too small at three Ga, 43% at the one Zn, and up to 17% too large at three O. With semicore potentials, which we tried afterwards, its median miss was 18%. We found none at In or H, or in a film."], "members": [{"note": "Its form is of a sort that in HSE06 is almost never as stable as charge +1, except in Ga-rich films with no In.", "r²SCAN": 0.189, "LAK": 0.187, "HSE06": 0.189}, {"note": "Its form is of a sort that in HSE06 is almost never as stable as charge +1, except in Ga-rich films with no In.", "r²SCAN": 0.243, "LAK": 0.242, "HSE06": 0.244}, {"note": "Its form is of a sort that in HSE06 is almost never as stable as charge +1, except in Ga-rich films with no In."}, {"note": "Its form is of a sort that in HSE06 is almost never as stable as charge +1, except in Ga-rich films with no In.", "r²SCAN": 0.186, "LAK": 0.183, "HSE06": 0.186}, {"note": "Its form leaves a lasting rearrangement of the film. Its form is of a sort that in HSE06 is almost never as stable as charge +1, except in Ga-rich films with no In.", "r²SCAN": 0.266, "LAK": 0.265, "HSE06": 0.267}, {"note": "Its form leaves a lasting rearrangement of the film. Its form is of a sort that in HSE06 is almost never as stable as charge +1, except in Ga-rich films with no In.", "r²SCAN": 0.224, "LAK": 0.221, "HSE06": 0.225}, {"note": "Its form leaves a lasting rearrangement of the film. Its form is of a sort that in HSE06 is almost never as stable as charge +1, except in Ga-rich films with no In.", "r²SCAN": 0.187, "LAK": 0.184, "HSE06": 0.187}, {"note": "Its form leaves a lasting rearrangement of the film. Its form is of a sort that in HSE06 is almost never as stable as charge +1, except in Ga-rich films with no In.", "r²SCAN": 0.246, "LAK": 0.245, "HSE06": 0.247}, {"note": "Its form leaves a lasting rearrangement of the film. Its form is of a sort that in HSE06 is almost never as stable as charge +1, except in Ga-rich films with no In.", "r²SCAN": 0.291, "LAK": 0.291, "HSE06": 0.292}, {"note": "Its form leaves a lasting rearrangement of the film. Its form is of a sort that in HSE06 is almost never as stable as charge +1, except in Ga-rich films with no In.", "r²SCAN": 0.239, "LAK": 0.238, "HSE06": 0.241}, {"note": "Its form leaves a lasting rearrangement of the film. Its form is of a sort that in HSE06 is almost never as stable as charge +1, except in Ga-rich films with no In.", "r²SCAN": 0.286, "LAK": 0.286, "HSE06": 0.287}, {"note": "Its form leaves a lasting rearrangement of the film. Its form is of a sort that in HSE06 is almost never as stable as charge +1, except in Ga-rich films with no In.", "r²SCAN": 0.276, "LAK": 0.276, "HSE06": 0.278}, {"note": "Its form leaves a lasting rearrangement of the film. Its form lies over another that a wider search found at its site. Its form is of a sort that in HSE06 is almost never as stable as charge +1, except in Ga-rich films with no In.", "r²SCAN": 0.165, "LAK": 0.162, "HSE06": 0.165}, {"note": "Its form leaves a lasting rearrangement of the film. Its form is of a sort that in HSE06 is almost never as stable as charge +1, except in Ga-rich films with no In.", "r²SCAN": 0.18, "LAK": 0.178, "HSE06": 0.18}, {"note": "Its form leaves a lasting rearrangement of the film. Its form lies over another that a wider search found at its site. Its form is of a sort that in HSE06 is almost never as stable as charge +1, except in Ga-rich films with no In.", "r²SCAN": 0.276, "LAK": 0.275, "HSE06": 0.277}, {"note": "Its form is of a sort that in HSE06 is almost never as stable as charge +1, except in Ga-rich films with no In.", "r²SCAN": 0.287, "LAK": 0.287, "HSE06": 0.288}, {"note": "Its form lies over another that a wider search found at its site. Its form is of a sort that in HSE06 is almost never as stable as charge +1, except in Ga-rich films with no In.", "r²SCAN": 0.117, "LAK": 0.112, "HSE06": 0.115}, {"note": "Its form is of a sort that in HSE06 is almost never as stable as charge +1, except in Ga-rich films with no In.", "r²SCAN": 0.24, "LAK": 0.239, "HSE06": 0.242}, {"note": "Its form leaves a lasting rearrangement of the film. Its form is of a sort that in HSE06 is almost never as stable as charge +1, except in Ga-rich films with no In.", "r²SCAN": 0.279, "LAK": 0.279, "HSE06": 0.281}, {"note": "Its form leaves a lasting rearrangement of the film. Its form is of a sort that in HSE06 is almost never as stable as charge +1, except in Ga-rich films with no In.", "r²SCAN": 0.264, "LAK": 0.264, "HSE06": 0.265}, {"note": "Its form leaves a lasting rearrangement of the film. Its form lies over another that a wider search found at its site. Its form is of a sort that in HSE06 is almost never as stable as charge +1, except in Ga-rich films with no In."}, {"note": "Its form leaves a lasting rearrangement of the film. Its form is of a sort that in HSE06 is almost never as stable as charge +1, except in Ga-rich films with no In.", "r²SCAN": 0.251, "LAK": 0.249, "HSE06": 0.252}, {"note": "Its form is shallow in r²SCAN, and may ionise in a larger cell. Its form lies over another that a wider search found at its site. Its form is of a sort that in HSE06 is almost never as stable as charge +1, except in Ga-rich films with no In.", "r²SCAN": 0.295, "LAK": 0.296, "HSE06": 0.297}, {"note": "Its form leaves a lasting rearrangement of the film. Its form lies over another that a wider search found at its site. Its form is of a sort that in HSE06 is almost never as stable as charge +1, except in Ga-rich films with no In.", "r²SCAN": 0.286, "LAK": 0.286, "HSE06": 0.288}, {"note": "Its form leaves a lasting rearrangement of the film. Its form is of a sort that in HSE06 is almost never as stable as charge +1, except in Ga-rich films with no In.", "r²SCAN": 0.254, "LAK": 0.254, "HSE06": 0.255}, {"note": "Its form is of a sort that in HSE06 is almost never as stable as charge +1, except in Ga-rich films with no In.", "r²SCAN": 0.211, "LAK": 0.209, "HSE06": 0.211}, {"note": "Its form leaves a lasting rearrangement of the film. Its form is of a sort that in HSE06 is almost never as stable as charge +1, except in Ga-rich films with no In.", "r²SCAN": 0.163, "LAK": 0.158, "HSE06": 0.163}, {"note": "Its form is of a sort that in HSE06 is almost never as stable as charge +1, except in Ga-rich films with no In.", "r²SCAN": 0.251, "LAK": 0.25, "HSE06": 0.252}, {"note": "Its form leaves a lasting rearrangement of the film. Its form is of a sort that in HSE06 is almost never as stable as charge +1, except in Ga-rich films with no In.", "r²SCAN": 0.217, "LAK": 0.215, "HSE06": 0.218}, {"note": "Its form leaves a lasting rearrangement of the film. Its form is of a sort that in HSE06 is almost never as stable as charge +1, except in Ga-rich films with no In.", "r²SCAN": 0.223, "LAK": 0.221, "HSE06": 0.225}, {"note": "Its form lies over another that a wider search found at its site. Its form is of a sort that in HSE06 is almost never as stable as charge +1, except in Ga-rich films with no In.", "r²SCAN": 0.226, "LAK": 0.224, "HSE06": 0.227}, {"note": "Its form lies over another that a wider search found at its site. Its form is of a sort that in HSE06 is almost never as stable as charge +1, except in Ga-rich films with no In.", "r²SCAN": 0.16, "LAK": 0.157, "HSE06": 0.159}, {"note": "Its form is of a sort that in HSE06 is almost never as stable as charge +1, except in Ga-rich films with no In.", "r²SCAN": 0.222, "LAK": 0.22, "HSE06": 0.223}, {"note": "Its form leaves a lasting rearrangement of the film. Its form is of a sort that in HSE06 is almost never as stable as charge +1, except in Ga-rich films with no In.", "r²SCAN": 0.18, "LAK": 0.176, "HSE06": 0.181}]}, {"quantity": "the size of ²H's C_Q at a hydroxyl's H at charge +1, in MHz", "methods_and_checks": ["Plane-wave PAW DFT in VASP 6.6.1, with the potentials In_d, Ga_d_GW, Zn, O and H, at 450 eV, in a periodic amorphous cell of about 72 metal atoms, made self-consistent at the one k-point (¼, ¼, ¼). Each run begins with a rough one in PBEsol, which in a charged cell gives a BRMIX warning, as it starts from neutral atoms. Every run is a single point at a structure that r²SCAN relaxed in our DFT code, in a cell that a learned potential had quenched. A defect's structure is a minimum from a search about one site. It needn't be the lowest there, nor its charge the stable one. The cell has one defect for about 100 O, and a uniform background cancels any charge. Its O are matched to the perfect film's by the least movement, which also names any vacant site, and a distance from the defect is from the nearest of that site and its H. r²SCAN and LAK are meta-GGAs, and HSE06 is a screened hybrid. A quadrupole coupling, as NMR sees it, is C_Q = eQV_zz/h, where V_zz is the largest principal value in size of the electric field gradient at the nucleus, with the atoms at rest and no spin. η is that tensor's asymmetry, from 0 to 1, and near 1 the sign of C_Q means little. Q is 2.85783 for ²H, −25.58 for ¹⁷O, 772 for ¹¹⁵In, 107 for ⁷¹Ga and 122 for ⁶⁷Zn, in mb (Pyykkö, Mol. Phys. 116, 1328, 2018), the last good to 8%. The cores are frozen, so their polarisation is left out. The atoms described are any H, any hydroxyl's O, the nearest metal to any H on metal and, where electrons are trapped, the nearby metal or pair of metals whose spheres gain most s electrons in r²SCAN. Beside an H, those must also match the metals that hold the electrons in our DFT code. If that leaves no O or no metal, the most changed one is added, which is that within 4 Å whose 1s level the defect moves most, up or down. In, Ga and Zn count as bonded to O within 2.65, 2.35 and 2.5 Å, and to H within 2.45, 2.2 and 2.25, and H to O within 1.3. Against PySCF's r²SCAN with all electrons in 11 small molecules, the gradients at In, Ga and Zn were on average 10 to 12% too small with the usual potentials, and 2 to 4% with semicore ones, which free the next s and p shells. With either they were about 4% too small at O, and 3% too large at H. In four cells of amorphous InGaZnO₄, semicore potentials raised In's by 10%, Ga's by 9% and Zn's by 4%. No value here is corrected for that. In five defects' cells with the usual potentials, a cutoff of 600 eV or four k-points moved an element's in r²SCAN by under 1% on average. No larger cell was tried, and no second code has repeated a film. Against seven measured couplings of Zn, Ga and O in crystalline oxides and hydroxides, r²SCAN's median miss was 20%, which misses our bar of 15%, LAK's 20% and HSE06's 18%. r²SCAN's were 20 to 26% too small at three Ga, 43% at the one Zn, and up to 17% too large at three O. With semicore potentials, which we tried afterwards, its median miss was 18%. We found none at In or H, or in a film."], "members": [{"note": "Its form leaves a lasting rearrangement of the film.", "r²SCAN": 0.235, "LAK": 0.234, "HSE06": 0.236}, {"r²SCAN": 0.245, "LAK": 0.244, "HSE06": 0.247}, {"r²SCAN": 0.274, "LAK": 0.275, "HSE06": 0.276}, {"r²SCAN": 0.289, "LAK": 0.29, "HSE06": 0.29}, {"r²SCAN": 0.254, "LAK": 0.254, "HSE06": 0.255}, {"r²SCAN": 0.284, "LAK": 0.284, "HSE06": 0.285}, {"note": "Its form leaves a lasting rearrangement of the film.", "r²SCAN": 0.287, "LAK": 0.287, "HSE06": 0.288}, {"r²SCAN": 0.292, "LAK": 0.293, "HSE06": 0.293}, {"r²SCAN": 0.255, "LAK": 0.255, "HSE06": 0.257}, {"r²SCAN": 0.184, "LAK": 0.181, "HSE06": 0.184}, {"note": "Its form leaves a lasting rearrangement of the film.", "r²SCAN": 0.237, "LAK": 0.237, "HSE06": 0.238}, {"r²SCAN": 0.204, "LAK": 0.203, "HSE06": 0.205}, {"note": "Its form leaves a lasting rearrangement of the film."}, {"note": "Its form leaves a lasting rearrangement of the film.", "r²SCAN": 0.284, "LAK": 0.284, "HSE06": 0.285}, {"r²SCAN": 0.177, "LAK": 0.174, "HSE06": 0.178}, {"LAK": 0.169, "HSE06": 0.174}, {"note": "Its form leaves a lasting rearrangement of the film.", "r²SCAN": 0.261, "LAK": 0.261, "HSE06": 0.262}, {"r²SCAN": 0.174, "LAK": 0.171, "HSE06": 0.174}, {"r²SCAN": 0.293, "LAK": 0.294, "HSE06": 0.295}, {"r²SCAN": 0.275, "LAK": 0.276, "HSE06": 0.277}, {"note": "Its form lies over another that a wider search found at its site.", "r²SCAN": 0.253, "LAK": 0.252, "HSE06": 0.254}, {"r²SCAN": 0.29, "LAK": 0.29, "HSE06": 0.292}, {"r²SCAN": 0.263, "LAK": 0.263, "HSE06": 0.264}, {"r²SCAN": 0.207, "LAK": 0.204, "HSE06": 0.208}, {"r²SCAN": 0.247, "LAK": 0.246, "HSE06": 0.249}, {"r²SCAN": 0.142, "LAK": 0.137, "HSE06": 0.142}, {"note": "Its form leaves a lasting rearrangement of the film.", "r²SCAN": 0.238, "LAK": 0.237, "HSE06": 0.238}, {"r²SCAN": 0.238, "LAK": 0.236, "HSE06": 0.239}, {"r²SCAN": 0.261, "LAK": 0.26, "HSE06": 0.263}, {"note": "Its form leaves a lasting rearrangement of the film. Its form lies over another that a wider search found at its site.", "r²SCAN": 0.271, "LAK": 0.271, "HSE06": 0.272}, {"r²SCAN": 0.169, "LAK": 0.165, "HSE06": 0.169}]}, {"quantity": "the size of ¹⁷O's C_Q at a hydroxyl's O at charge −1 (with two electrons trapped on metals), in MHz", "methods_and_checks": ["Plane-wave PAW DFT in VASP 6.6.1, with the potentials In_d, Ga_d_GW, Zn, O and H, at 450 eV, in a periodic amorphous cell of about 72 metal atoms, made self-consistent at the one k-point (¼, ¼, ¼). Each run begins with a rough one in PBEsol, which in a charged cell gives a BRMIX warning, as it starts from neutral atoms. Every run is a single point at a structure that r²SCAN relaxed in our DFT code, in a cell that a learned potential had quenched. A defect's structure is a minimum from a search about one site. It needn't be the lowest there, nor its charge the stable one. The cell has one defect for about 100 O, and a uniform background cancels any charge. Its O are matched to the perfect film's by the least movement, which also names any vacant site, and a distance from the defect is from the nearest of that site and its H. r²SCAN and LAK are meta-GGAs, and HSE06 is a screened hybrid. A quadrupole coupling, as NMR sees it, is C_Q = eQV_zz/h, where V_zz is the largest principal value in size of the electric field gradient at the nucleus, with the atoms at rest and no spin. η is that tensor's asymmetry, from 0 to 1, and near 1 the sign of C_Q means little. Q is 2.85783 for ²H, −25.58 for ¹⁷O, 772 for ¹¹⁵In, 107 for ⁷¹Ga and 122 for ⁶⁷Zn, in mb (Pyykkö, Mol. Phys. 116, 1328, 2018), the last good to 8%. The cores are frozen, so their polarisation is left out. The atoms described are any H, any hydroxyl's O, the nearest metal to any H on metal and, where electrons are trapped, the nearby metal or pair of metals whose spheres gain most s electrons in r²SCAN. Beside an H, those must also match the metals that hold the electrons in our DFT code. If that leaves no O or no metal, the most changed one is added, which is that within 4 Å whose 1s level the defect moves most, up or down. In, Ga and Zn count as bonded to O within 2.65, 2.35 and 2.5 Å, and to H within 2.45, 2.2 and 2.25, and H to O within 1.3. Against PySCF's r²SCAN with all electrons in 11 small molecules, the gradients at In, Ga and Zn were on average 10 to 12% too small with the usual potentials, and 2 to 4% with semicore ones, which free the next s and p shells. With either they were about 4% too small at O, and 3% too large at H. In four cells of amorphous InGaZnO₄, semicore potentials raised In's by 10%, Ga's by 9% and Zn's by 4%. No value here is corrected for that. In five defects' cells with the usual potentials, a cutoff of 600 eV or four k-points moved an element's in r²SCAN by under 1% on average. No larger cell was tried, and no second code has repeated a film. Against seven measured couplings of Zn, Ga and O in crystalline oxides and hydroxides, r²SCAN's median miss was 20%, which misses our bar of 15%, LAK's 20% and HSE06's 18%. r²SCAN's were 20 to 26% too small at three Ga, 43% at the one Zn, and up to 17% too large at three O. With semicore potentials, which we tried afterwards, its median miss was 18%. We found none at In or H, or in a film."], "members": [{"member": "cell 1, site 107, O 107 (Ga2)", "note": "Its form is of a sort that in HSE06 is almost never as stable as charge +1, except in Ga-rich films with no In.", "r²SCAN": 5.91, "LAK": 5.72, "HSE06": 5.94}, {"member": "cell 1, site 108, O 91 (Ga)", "note": "Its form is of a sort that in HSE06 is almost never as stable as charge +1, except in Ga-rich films with no In.", "r²SCAN": 6.97, "LAK": 6.91}, {"note": "Its form is of a sort that in HSE06 is almost never as stable as charge +1, except in Ga-rich films with no In.", "r²SCAN": 7.37, "LAK": 7.52, "HSE06": 7.4}, {"member": "cell 1, site 80, O 170 (Ga3)", "note": "Its form is of a sort that in HSE06 is almost never as stable as charge +1, except in Ga-rich films with no In.", "r²SCAN": 3.79, "LAK": 3.99, "HSE06": 3.87}, {"member": "cell 2, site 103, O 176 (Ga2)", "note": "Its form leaves a lasting rearrangement of the film. Its form is of a sort that in HSE06 is almost never as stable as charge +1, except in Ga-rich films with no In.", "r²SCAN": 7.41, "LAK": 7.27, "HSE06": 7.54}, {"member": "cell 2, site 114, O 112 (Ga2)", "note": "Its form leaves a lasting rearrangement of the film. Its form is of a sort that in HSE06 is almost never as stable as charge +1, except in Ga-rich films with no In.", "r²SCAN": 4.53, "LAK": 4.5, "HSE06": 4.66}, {"note": "Its form leaves a lasting rearrangement of the film. Its form is of a sort that in HSE06 is almost never as stable as charge +1, except in Ga-rich films with no In.", "r²SCAN": 6.29, "LAK": 6.16, "HSE06": 6.41}, {"member": "cell 2, site 154, O 154 (Ga2)", "note": "Its form leaves a lasting rearrangement of the film. Its form is of a sort that in HSE06 is almost never as stable as charge +1, except in Ga-rich films with no In.", "r²SCAN": 5.45, "LAK": 5.58, "HSE06": 5.53}, {"note": "Its form leaves a lasting rearrangement of the film. Its form is of a sort that in HSE06 is almost never as stable as charge +1, except in Ga-rich films with no In.", "r²SCAN": 6.71, "LAK": 6.75, "HSE06": 6.82}, {"member": "cell 3, site 144, O 160 (Ga2)", "note": "Its form leaves a lasting rearrangement of the film. Its form is of a sort that in HSE06 is almost never as stable as charge +1, except in Ga-rich films with no In.", "r²SCAN": 6.81, "LAK": 6.72, "HSE06": 6.92}, {"note": "Its form leaves a lasting rearrangement of the film. Its form is of a sort that in HSE06 is almost never as stable as charge +1, except in Ga-rich films with no In.", "r²SCAN": 7.06, "LAK": 7.3, "HSE06": 7.04}, {"member": "cell 3, site 165, O 168 (Ga)", "note": "Its form leaves a lasting rearrangement of the film. Its form is of a sort that in HSE06 is almost never as stable as charge +1, except in Ga-rich films with no In.", "r²SCAN": 6.46, "LAK": 6.67, "HSE06": 6.52}, {"note": "Its form leaves a lasting rearrangement of the film. Its form lies over another that a wider search found at its site. Its form is of a sort that in HSE06 is almost never as stable as charge +1, except in Ga-rich films with no In.", "r²SCAN": 6.57, "LAK": 6.41, "HSE06": 6.7}, {"note": "Its form leaves a lasting rearrangement of the film. Its form is of a sort that in HSE06 is almost never as stable as charge +1, except in Ga-rich films with no In.", "r²SCAN": 5.27, "LAK": 5.16, "HSE06": 5.38}, {"member": "cell 4, site 168, O 113 (Ga2)", "note": "Its form leaves a lasting rearrangement of the film. Its form lies over another that a wider search found at its site. Its form is of a sort that in HSE06 is almost never as stable as charge +1, except in Ga-rich films with no In.", "r²SCAN": 6.84, "LAK": 7.08, "HSE06": 6.83}, {"member": "cell 4, site 168, from a search of the whole cell, O 113 (Ga2)", "note": "Its form is of a sort that in HSE06 is almost never as stable as charge +1, except in Ga-rich films with no In.", "r²SCAN": 7.14, "LAK": 7.37, "HSE06": 7.13}, {"member": "cell 4, site 179, O 120 (Ga2)", "note": "Its form lies over another that a wider search found at its site. Its form is of a sort that in HSE06 is almost never as stable as charge +1, except in Ga-rich films with no In.", "r²SCAN": 5.97, "LAK": 5.74, "HSE06": 6.11}, {"member": "cell 4, site 93, O 95 (Ga2)", "note": "Its form is of a sort that in HSE06 is almost never as stable as charge +1, except in Ga-rich films with no In.", "r²SCAN": 6.29, "LAK": 6.23, "HSE06": 6.36}, {"member": "cell 5, site 112, O 109 (Ga2)", "note": "Its form leaves a lasting rearrangement of the film. Its form is of a sort that in HSE06 is almost never as stable as charge +1, except in Ga-rich films with no In.", "r²SCAN": 6.89, "LAK": 6.74, "HSE06": 6.99}, {"note": "Its form leaves a lasting rearrangement of the film. Its form is of a sort that in HSE06 is almost never as stable as charge +1, except in Ga-rich films with no In.", "r²SCAN": 6.32, "LAK": 6.17, "HSE06": 6.4}, {"note": "Its form leaves a lasting rearrangement of the film. Its form lies over another that a wider search found at its site. Its form is of a sort that in HSE06 is almost never as stable as charge +1, except in Ga-rich films with no In."}, {"member": "cell 5, site 165, O 78 (Ga2)", "note": "Its form leaves a lasting rearrangement of the film. Its form is of a sort that in HSE06 is almost never as stable as charge +1, except in Ga-rich films with no In.", "r²SCAN": 7.48, "LAK": 7.42, "HSE06": 7.56}, {"member": "cell 6, site 102, O 117 (Ga3)", "note": "Its form is shallow in r²SCAN, and may ionise in a larger cell. Its form lies over another that a wider search found at its site. Its form is of a sort that in HSE06 is almost never as stable as charge +1, except in Ga-rich films with no In.", "r²SCAN": 7.09, "LAK": 7.32, "HSE06": 7.05}, {"member": "cell 6, site 112, O 113 (Ga2)", "note": "Its form leaves a lasting rearrangement of the film. Its form lies over another that a wider search found at its site. Its form is of a sort that in HSE06 is almost never as stable as charge +1, except in Ga-rich films with no In.", "r²SCAN": 7.33, "LAK": 7.1, "HSE06": 7.46}, {"member": "cell 6, site 126, O 79 (Ga2)", "note": "Its form leaves a lasting rearrangement of the film. Its form is of a sort that in HSE06 is almost never as stable as charge +1, except in Ga-rich films with no In.", "r²SCAN": 7.4, "LAK": 7.17, "HSE06": 7.55}, {"member": "cell 6, site 144, O 79 (Ga2)", "note": "Its form is of a sort that in HSE06 is almost never as stable as charge +1, except in Ga-rich films with no In.", "LAK": 6.89, "HSE06": 7.19}, {"member": "cell 7, site 131, O 163 (Ga3)", "note": "Its form leaves a lasting rearrangement of the film. Its form is of a sort that in HSE06 is almost never as stable as charge +1, except in Ga-rich films with no In.", "r²SCAN": 3.82, "LAK": 4.03, "HSE06": 3.87}, {"member": "cell 7, site 166, O 171 (Ga2)", "note": "Its form is of a sort that in HSE06 is almost never as stable as charge +1, except in Ga-rich films with no In.", "r²SCAN": 6.87, "LAK": 6.57}, {"member": "cell 7, site 179, O 72 (Ga2)", "note": "Its form leaves a lasting rearrangement of the film. Its form is of a sort that in HSE06 is almost never as stable as charge +1, except in Ga-rich films with no In.", "r²SCAN": 4.82, "LAK": 5.07, "HSE06": 4.87}, {"member": "cell 7, site 75, O 161 (Ga2)", "note": "Its form leaves a lasting rearrangement of the film. Its form is of a sort that in HSE06 is almost never as stable as charge +1, except in Ga-rich films with no In.", "r²SCAN": 5.46, "LAK": 5.46, "HSE06": 5.55}, {"member": "cell 8, site 121, O 154 (Ga2)", "note": "Its form lies over another that a wider search found at its site. Its form is of a sort that in HSE06 is almost never as stable as charge +1, except in Ga-rich films with no In.", "r²SCAN": 8.02, "LAK": 7.88, "HSE06": 8.07}, {"member": "cell 8, site 129, O 135 (Ga2)", "note": "Its form lies over another that a wider search found at its site. Its form is of a sort that in HSE06 is almost never as stable as charge +1, except in Ga-rich films with no In.", "r²SCAN": 7.02, "LAK": 6.78, "HSE06": 7.18}, {"member": "cell 8, site 156, O 91 (Ga2)", "note": "Its form is of a sort that in HSE06 is almost never as stable as charge +1, except in Ga-rich films with no In.", "r²SCAN": 5.09, "LAK": 5.3, "HSE06": 5.14}, {"member": "cell 8, site 83, O 125 (Ga2)", "note": "Its form leaves a lasting rearrangement of the film. Its form is of a sort that in HSE06 is almost never as stable as charge +1, except in Ga-rich films with no In.", "r²SCAN": 3.9, "LAK": 4.14, "HSE06": 3.94}]}, {"quantity": "the size of ¹⁷O's C_Q at a hydroxyl's O at charge +1, in MHz", "methods_and_checks": ["Plane-wave PAW DFT in VASP 6.6.1, with the potentials In_d, Ga_d_GW, Zn, O and H, at 450 eV, in a periodic amorphous cell of about 72 metal atoms, made self-consistent at the one k-point (¼, ¼, ¼). Each run begins with a rough one in PBEsol, which in a charged cell gives a BRMIX warning, as it starts from neutral atoms. Every run is a single point at a structure that r²SCAN relaxed in our DFT code, in a cell that a learned potential had quenched. A defect's structure is a minimum from a search about one site. It needn't be the lowest there, nor its charge the stable one. The cell has one defect for about 100 O, and a uniform background cancels any charge. Its O are matched to the perfect film's by the least movement, which also names any vacant site, and a distance from the defect is from the nearest of that site and its H. r²SCAN and LAK are meta-GGAs, and HSE06 is a screened hybrid. A quadrupole coupling, as NMR sees it, is C_Q = eQV_zz/h, where V_zz is the largest principal value in size of the electric field gradient at the nucleus, with the atoms at rest and no spin. η is that tensor's asymmetry, from 0 to 1, and near 1 the sign of C_Q means little. Q is 2.85783 for ²H, −25.58 for ¹⁷O, 772 for ¹¹⁵In, 107 for ⁷¹Ga and 122 for ⁶⁷Zn, in mb (Pyykkö, Mol. Phys. 116, 1328, 2018), the last good to 8%. The cores are frozen, so their polarisation is left out. The atoms described are any H, any hydroxyl's O, the nearest metal to any H on metal and, where electrons are trapped, the nearby metal or pair of metals whose spheres gain most s electrons in r²SCAN. Beside an H, those must also match the metals that hold the electrons in our DFT code. If that leaves no O or no metal, the most changed one is added, which is that within 4 Å whose 1s level the defect moves most, up or down. In, Ga and Zn count as bonded to O within 2.65, 2.35 and 2.5 Å, and to H within 2.45, 2.2 and 2.25, and H to O within 1.3. Against PySCF's r²SCAN with all electrons in 11 small molecules, the gradients at In, Ga and Zn were on average 10 to 12% too small with the usual potentials, and 2 to 4% with semicore ones, which free the next s and p shells. With either they were about 4% too small at O, and 3% too large at H. In four cells of amorphous InGaZnO₄, semicore potentials raised In's by 10%, Ga's by 9% and Zn's by 4%. No value here is corrected for that. In five defects' cells with the usual potentials, a cutoff of 600 eV or four k-points moved an element's in r²SCAN by under 1% on average. No larger cell was tried, and no second code has repeated a film. Against seven measured couplings of Zn, Ga and O in crystalline oxides and hydroxides, r²SCAN's median miss was 20%, which misses our bar of 15%, LAK's 20% and HSE06's 18%. r²SCAN's were 20 to 26% too small at three Ga, 43% at the one Zn, and up to 17% too large at three O. With semicore potentials, which we tried afterwards, its median miss was 18%. We found none at In or H, or in a film."], "members": [{"member": "cell 1, site 107, O 158 (Ga2)", "note": "Its form leaves a lasting rearrangement of the film.", "r²SCAN": 5.94, "LAK": 5.96, "HSE06": 6.02}, {"member": "cell 1, site 108, O 149 (Ga2)", "r²SCAN": 6.3, "LAK": 6.15, "HSE06": 6.42}, {"r²SCAN": 5.72, "LAK": 5.97, "HSE06": 5.76}, {"member": "cell 1, site 80, O 151 (Ga2)", "r²SCAN": 7.41, "LAK": 7.27, "HSE06": 7.54}, {"member": "cell 2, site 103, O 170 (Ga3)", "r²SCAN": 5.29, "LAK": 5.53, "HSE06": 5.31}, {"member": "cell 2, site 114, O 76 (Ga2)", "r²SCAN": 6.76, "LAK": 6.55, "HSE06": 6.91}, {"note": "Its form leaves a lasting rearrangement of the film.", "r²SCAN": 6.15, "LAK": 6.39, "HSE06": 6.15}, {"member": "cell 2, site 154, O 154 (Ga2)", "r²SCAN": 7.76, "LAK": 7.58, "HSE06": 7.83}, {"r²SCAN": 5.7, "LAK": 5.96, "HSE06": 5.73}, {"member": "cell 3, site 144, O 168 (Ga2)", "r²SCAN": 6.24, "LAK": 6.13, "HSE06": 6.34}, {"note": "Its form leaves a lasting rearrangement of the film.", "r²SCAN": 6.24, "LAK": 6.11, "HSE06": 6.34}, {"member": "cell 3, site 165, O 147 (Ga2)", "r²SCAN": 6.27, "LAK": 6.08, "HSE06": 6.43}, {"note": "Its form leaves a lasting rearrangement of the film."}, {"member": "cell 4, site 168, O 113 (Ga2)", "note": "Its form leaves a lasting rearrangement of the film.", "r²SCAN": 7.17, "LAK": 7.41, "HSE06": 7.17}, {"member": "cell 4, site 179, O 119 (Ga2)", "r²SCAN": 6.52, "LAK": 6.41, "HSE06": 6.61}, {"member": "cell 4, site 93, O 132 (Ga3)", "r²SCAN": 3.11, "LAK": 3.43, "HSE06": 3.15}, {"member": "cell 5, site 112, O 77 (Ga2)", "note": "Its form leaves a lasting rearrangement of the film.", "r²SCAN": 6.35, "LAK": 6.49, "HSE06": 6.41}, {"r²SCAN": 5.53, "LAK": 5.4, "HSE06": 5.61}, {"r²SCAN": 6.72, "LAK": 6.9, "HSE06": 6.79}, {"member": "cell 5, site 165, O 160 (Ga2)", "r²SCAN": 6.11, "LAK": 6.4, "HSE06": 6.1}, {"member": "cell 6, site 102, O 147 (Ga3)", "note": "Its form lies over another that a wider search found at its site.", "r²SCAN": 5.13, "LAK": 5.47, "HSE06": 5.13}, {"member": "cell 6, site 112, O 113 (Ga2)", "r²SCAN": 7.3, "LAK": 7.11, "HSE06": 7.45}, {"member": "cell 6, site 126, O 164 (Ga2)", "r²SCAN": 8.0, "LAK": 7.88, "HSE06": 8.08}, {"member": "cell 7, site 131, O 95 (Ga3)", "r²SCAN": 4.23, "LAK": 4.56, "HSE06": 4.21}, {"member": "cell 7, site 166, O 97 (Ga2)", "r²SCAN": 6.33, "LAK": 6.27, "HSE06": 6.42}, {"member": "cell 7, site 179, O 99 (Ga2)", "r²SCAN": 5.87, "LAK": 5.73, "HSE06": 6.01}, {"member": "cell 7, site 75, O 96 (Ga2)", "note": "Its form leaves a lasting rearrangement of the film.", "r²SCAN": 6.49, "LAK": 6.32, "HSE06": 6.62}, {"member": "cell 8, site 121, O 154 (Ga2)", "r²SCAN": 8.16, "LAK": 8.03, "HSE06": 8.21}, {"member": "cell 8, site 129, O 128 (Ga3)", "r²SCAN": 5.7, "LAK": 6.04, "HSE06": 5.65}, {"member": "cell 8, site 156, O 164 (Ga2)", "note": "Its form leaves a lasting rearrangement of the film. Its form lies over another that a wider search found at its site.", "r²SCAN": 7.28, "LAK": 7.1, "HSE06": 7.42}, {"member": "cell 8, site 83, O 125 (Ga2)", "r²SCAN": 6.45, "LAK": 6.26, "HSE06": 6.6}]}, {"quantity": "the size of ¹⁷O's C_Q at the most changed O within 4 Å at charge −1, in MHz", "methods_and_checks": ["Plane-wave PAW DFT in VASP 6.6.1, with the potentials In_d, Ga_d_GW, Zn, O and H, at 450 eV, in a periodic amorphous cell of about 72 metal atoms, made self-consistent at the one k-point (¼, ¼, ¼). Each run begins with a rough one in PBEsol, which in a charged cell gives a BRMIX warning, as it starts from neutral atoms. Every run is a single point at a structure that r²SCAN relaxed in our DFT code, in a cell that a learned potential had quenched. A defect's structure is a minimum from a search about one site. It needn't be the lowest there, nor its charge the stable one. The cell has one defect for about 100 O, and a uniform background cancels any charge. Its O are matched to the perfect film's by the least movement, which also names any vacant site, and a distance from the defect is from the nearest of that site and its H. r²SCAN and LAK are meta-GGAs, and HSE06 is a screened hybrid. A quadrupole coupling, as NMR sees it, is C_Q = eQV_zz/h, where V_zz is the largest principal value in size of the electric field gradient at the nucleus, with the atoms at rest and no spin. η is that tensor's asymmetry, from 0 to 1, and near 1 the sign of C_Q means little. Q is 2.85783 for ²H, −25.58 for ¹⁷O, 772 for ¹¹⁵In, 107 for ⁷¹Ga and 122 for ⁶⁷Zn, in mb (Pyykkö, Mol. Phys. 116, 1328, 2018), the last good to 8%. The cores are frozen, so their polarisation is left out. The atoms described are any H, any hydroxyl's O, the nearest metal to any H on metal and, where electrons are trapped, the nearby metal or pair of metals whose spheres gain most s electrons in r²SCAN. Beside an H, those must also match the metals that hold the electrons in our DFT code. If that leaves no O or no metal, the most changed one is added, which is that within 4 Å whose 1s level the defect moves most, up or down. In, Ga and Zn count as bonded to O within 2.65, 2.35 and 2.5 Å, and to H within 2.45, 2.2 and 2.25, and H to O within 1.3. Against PySCF's r²SCAN with all electrons in 11 small molecules, the gradients at In, Ga and Zn were on average 10 to 12% too small with the usual potentials, and 2 to 4% with semicore ones, which free the next s and p shells. With either they were about 4% too small at O, and 3% too large at H. In four cells of amorphous InGaZnO₄, semicore potentials raised In's by 10%, Ga's by 9% and Zn's by 4%. No value here is corrected for that. In five defects' cells with the usual potentials, a cutoff of 600 eV or four k-points moved an element's in r²SCAN by under 1% on average. No larger cell was tried, and no second code has repeated a film. Against seven measured couplings of Zn, Ga and O in crystalline oxides and hydroxides, r²SCAN's median miss was 20%, which misses our bar of 15%, LAK's 20% and HSE06's 18%. r²SCAN's were 20 to 26% too small at three Ga, 43% at the one Zn, and up to 17% too large at three O. With semicore potentials, which we tried afterwards, its median miss was 18%. We found none at In or H, or in a film."], "members": [{"member": "cell 1, site 107, O 99 (Ga3)", "note": "Its form is of a sort that usually isn't the lowest at this charge. Its form relaxes to another structure in HSE06.", "r²SCAN": 5.51, "LAK": 5.14, "HSE06": 5.72}, {"member": "cell 1, site 108, O 109 (Ga3)", "note": "Its form is of a sort that usually isn't the lowest at this charge.", "r²SCAN": 5.93, "LAK": 5.66, "HSE06": 6.07}, {"note": "Its form is of a sort that usually isn't the lowest at this charge.", "r²SCAN": 5.7, "LAK": 5.32, "HSE06": 5.89}, {"member": "cell 1, site 80, O 170 (Ga3)", "note": "Its form leaves a lasting rearrangement of the film. Its form is of a sort that usually isn't the lowest at this charge.", "r²SCAN": 6.23, "LAK": 5.84, "HSE06": 6.45}, {"member": "cell 2, site 103, O 88 (Ga3)", "note": "Its form is of a sort that usually isn't the lowest at this charge.", "r²SCAN": 4.7, "LAK": 4.4, "HSE06": 4.82}, {"member": "cell 2, site 114, O 112 (Ga3)", "note": "Its form is of a sort that usually isn't the lowest at this charge.", "r²SCAN": 2.36, "LAK": 2.22, "HSE06": 2.45}, {"note": "Its form lies over another that a wider search found at its site. Its form is of a sort that usually isn't the lowest at this charge.", "r²SCAN": 3.58, "LAK": 3.28, "HSE06": 3.77}, {"note": "Its form is of a sort that usually isn't the lowest at this charge.", "r²SCAN": 2.13, "LAK": 2.02, "HSE06": 2.23}, {"member": "cell 2, site 154, O 86 (Ga3)", "note": "Its form is of a sort that usually isn't the lowest at this charge.", "r²SCAN": 4.44, "LAK": 4.01, "HSE06": 4.71}, {"note": "Its form leaves a lasting rearrangement of the film. Its form is of a sort that usually isn't the lowest at this charge.", "r²SCAN": 3.82, "LAK": 3.71, "HSE06": 3.9}, {"member": "cell 3, site 144, O 126 (Ga3)", "note": "Its form leaves a lasting rearrangement of the film. Its form is of a sort that usually isn't the lowest at this charge.", "r²SCAN": 4.87, "LAK": 4.54, "HSE06": 5.06}, {"note": "Its form is of a sort that usually isn't the lowest at this charge.", "r²SCAN": 4.42, "LAK": 4.14, "HSE06": 4.59}, {"member": "cell 3, site 165, O 168 (Ga3)", "note": "Its form is of a sort that usually isn't the lowest at this charge.", "r²SCAN": 3.32, "LAK": 3.2, "HSE06": 3.37}, {"note": "Its form is of a sort that usually isn't the lowest at this charge.", "r²SCAN": 4.08, "LAK": 3.95, "HSE06": 4.14}, {"member": "cell 4, site 168, O 101 (Ga4)", "note": "Its form leaves a lasting rearrangement of the film. Its form is of a sort that usually isn't the lowest at this charge.", "r²SCAN": 3.25, "LAK": 3.1, "HSE06": 3.35}, {"member": "cell 4, site 179, O 179 (Ga2)", "note": "Its form leaves a lasting rearrangement of the film. Its form is of a sort that usually isn't the lowest at this charge.", "r²SCAN": 4.84, "LAK": 4.53, "HSE06": 5.04}, {"member": "cell 4, site 93, O 88 (Ga3)", "note": "Its form is of a sort that usually isn't the lowest at this charge.", "r²SCAN": 4.8, "LAK": 4.57, "HSE06": 4.9}, {"member": "cell 5, site 112, O 112 (Ga3)", "note": "Its form leaves a lasting rearrangement of the film. Its form is of a sort that usually isn't the lowest at this charge.", "r²SCAN": 3.87, "LAK": 3.46, "HSE06": 4.13}, {"member": "cell 5, site 116, O 156 (Ga3)", "note": "Its form is of a sort that usually isn't the lowest at this charge.", "r²SCAN": 5.84, "LAK": 5.53, "HSE06": 6.0}, {"note": "Its form is of a sort that usually isn't the lowest at this charge.", "r²SCAN": 6.43, "LAK": 6.1, "HSE06": 6.61}, {"member": "cell 5, site 165, O 177 (Ga3)", "note": "Its form leaves a lasting rearrangement of the film. Its form is of a sort that usually isn't the lowest at this charge.", "r²SCAN": 4.18, "LAK": 3.9, "HSE06": 4.32}, {"member": "cell 6, site 102, O 123 (Ga3)", "note": "Its form is of a sort that usually isn't the lowest at this charge.", "r²SCAN": 5.65, "LAK": 5.3, "HSE06": 5.85}, {"member": "cell 6, site 112, O 112 (Ga3)", "note": "Its form leaves a lasting rearrangement of the film. Its form is of a sort that usually isn't the lowest at this charge.", "r²SCAN": 5.07, "LAK": 4.73, "HSE06": 5.25}, {"member": "cell 6, site 126, O 137 (Ga3)", "note": "Its form is of a sort that usually isn't the lowest at this charge.", "r²SCAN": 5.3, "LAK": 4.91, "HSE06": 5.52}, {"member": "cell 6, site 144, O 79 (Ga3)", "note": "Its form is of a sort that usually isn't the lowest at this charge.", "r²SCAN": 5.05, "LAK": 4.73, "HSE06": 5.24}, {"member": "cell 7, site 131, O 126 (Ga3)", "note": "Its form is of a sort that usually isn't the lowest at this charge.", "r²SCAN": 4.3, "LAK": 4.06, "HSE06": 4.44}, {"member": "cell 7, site 166, O 88 (Ga3)", "note": "Its form is of a sort that usually isn't the lowest at this charge.", "r²SCAN": 5.36, "LAK": 5.08, "HSE06": 5.5}, {"member": "cell 7, site 179, O 142 (Ga3)", "note": "Its form leaves a lasting rearrangement of the film. Its form is of a sort that usually isn't the lowest at this charge.", "r²SCAN": 3.5, "LAK": 3.32, "HSE06": 3.64}, {"member": "cell 7, site 75, O 157 (Ga3)", "note": "Its form is of a sort that usually isn't the lowest at this charge.", "r²SCAN": 4.95, "LAK": 4.7, "HSE06": 5.09}, {"member": "cell 8, site 121, O 76 (Ga2)", "note": "Its form is of a sort that usually isn't the lowest at this charge.", "r²SCAN": 5.93, "LAK": 5.64, "HSE06": 6.11}, {"member": "cell 8, site 129, O 72 (Ga3)", "note": "Its form is of a sort that usually isn't the lowest at this charge.", "r²SCAN": 5.71, "LAK": 5.32, "HSE06": 5.96}, {"member": "cell 8, site 156, O 91 (Ga3)", "note": "Its form is of a sort that usually isn't the lowest at this charge.", "r²SCAN": 4.91, "LAK": 4.61, "HSE06": 5.03}, {"member": "cell 8, site 83, O 157 (Ga3)", "note": "Its form is of a sort that usually isn't the lowest at this charge.", "r²SCAN": 4.8, "LAK": 4.56, "HSE06": 4.94}], "agreement": {"margin": 0.02, "all methods": {"on_each_member's_sign": {"agree": 33, "disagree": 0}, "on_each_pair's_order": {"agree": 507, "disagree": 9, "too_close_to_tell": 12}}, "LAK against r²SCAN": {"on_each_member's_sign": {"agree": 33, "disagree": 0}, "on_each_pair's_order": {"agree": 512, "disagree": 7, "too_close_to_tell": 9}, "mean_difference": -0.28, "mean_absolute_difference_as_percent_of_the_mean_size": 6.0, "mean_absolute_difference_in_changes_between_members_as_percent_of_their_mean_size": 8.7}, "HSE06 against r²SCAN": {"on_each_member's_sign": {"agree": 33, "disagree": 0}, "on_each_pair's_order": {"agree": 517, "disagree": 1, "too_close_to_tell": 10}, "mean_difference": 0.159, "mean_absolute_difference_as_percent_of_the_mean_size": 3.4, "mean_absolute_difference_in_changes_between_members_as_percent_of_their_mean_size": 5.3}}}]}